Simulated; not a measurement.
{"title": "First ligand exchange, on β-Si₃N₄(0001) with 6.0 NH₂ and 6.0 NH per nm²: AlMe₃ monomer binds at N–H and loses Me as CH₄", "sort": "first ligand exchange", "process": "Steps of this sort occur in a precursor's half-cycle of atomic layer deposition. These molecules and this surface are one of many combinations that were calculated for comparison, and need not be a working process.", "equation": "N–H* + AlMe₃ → N–AlMe₂* + CH₄", "notation": "A star marks what is bound to the surface. Me is methyl. AlMe₃ arrives as a monomer. Such compounds can form dimers or chains, and the energies leave out what it takes to part those.", "surface": "β-Si₃N₄(0001) with 6.0 NH₂ and 6.0 NH per nm²", "molecules": ["AlMe₃, trimethylaluminium (TMA)", "CH₄, methane"], "series": [{"series": "on several surfaces: AlMe₃ monomer binds at X–H and loses Me as CH₄", "what_changes": "the surface", "here": "β-Si₃N₄(0001) with 6.0 NH₂ and 6.0 NH per nm²"}, {"series": "on β-Si₃N₄(0001) with 6.0 NH₂ and 6.0 NH per nm²: MMe₃ binds at N–H and loses Me as CH₄", "what_changes": "the central atom M", "here": "Al (monomer)"}, {"series": "on β-Si₃N₄(0001) with 6.0 NH₂ and 6.0 NH per nm²: AlL₃ binds at N–H and loses L as HL", "what_changes": "the ligand L", "here": "Me (monomer)"}, {"series": "on β-Si₃N₄(0001) with 6.0 NH₂ and 6.0 NH per nm²: a precursor of Al binds at N–H and loses Me as CH₄", "what_changes": "the rest of the precursor", "here": "AlMe₃ monomer"}, {"series": "on β-Si₃N₄(0001) with 6.0 NH₂ and 6.0 NH per nm²: AlMe₃ monomer loses one Me after another, the first as it arrives from the gas", "what_changes": "the number of ligands already lost", "here": 0}], "method": {"slab": "The slab was cut from the bulk crystal, with five atomic planes. Its lowest layers are held at the bulk's places, and their cut bonds are capped with H. Its top was annealed with the learned potential PET-MAD-S 1.6, and r²SCAN+rVV10 then chose among several forms. The cell has r²SCAN+rVV10's own lattice constants. The crystal's own narrow channels run straight through the slab, to its held back. For this record DFT relaxed all but the 60 held atoms of the slab's 159 (Si₄₅N₆₉H₄₅), in a periodic cell of 13.16 by 13.16 Å at 120° (1.50 nm²) that is 25 Å high.", "dft": "Plane-wave PAW DFT in our DFT code, with a cutoff of 510 eV (around which the plane waves fade out), the Γ point alone, Gaussian smearing of 0.01 eV and a dipole correction. Each gas is one molecule in a box, at the same cutoff. Structures were converged on r²SCAN+rVV10's own forces, to 0.03 eV/Å unless a doubt says otherwise, by our optimiser, in which a learned potential only chooses the next point. Each energy is then a single point with a search for lower electronic states, magnetic ones included. The values in HSE06-D3(BJ), rev-vdW-DF2, RPBE and ωB97M-V are such single points on r²SCAN+rVV10's structures, and not those methods' own minima or saddles. RPBE has no dispersion term, so can put a state that dispersion binds, as it does a large adsorbed molecule, far too high.", "search": "Paths were searched with the potential PET-MAD (PET-MAD-S 1.6, learned from r²SCAN without spin), with D3(BJ) added. From 18 choices of reacting atoms it relaxed 211 poses with the bonds half made, tried to climb from 32 of them to saddles, and drove the bonds from 20 other starts, and found 49 paths, repeats included. The choices were of these sorts: at an NH₂ bonded to one Si, with that group's own hydrogen; at an NH bonded to two Si, with that group's own hydrogen; at an NH₂ bonded to one Si, with the proton of a neighbour, an NH bonded to two Si; at an NH bonded to two Si, with the proton of a neighbour, an NH₂ bonded to one Si; at an NH bonded to two Si, with that group's own hydrogen, from a start that also touches an NH₂ bonded to one Si; at an NH₂ bonded to one Si, with that group's own hydrogen, from a start that also touches an NH bonded to two Si; at an NH₂ bonded to one Si, with that group's own hydrogen, from a start that also touches an NH₂ bonded to one Si. A second learned potential made 180 further searches for saddles and relaxed 200 poses of the adsorbed gas. 5 of the lowest paths were then tried in DFT. The record gives one that runs downhill from the gas if there is one, and otherwise the lowest, preferring those without side reactions. Each saddle has a negative curvature in DFT, and was followed down on both sides. A lower path, or another reaction altogether, may exist. Any barrier between the gas and the path's start wasn't searched for in DFT.", "clusters": "A value “on a cluster” is the slab's in ωB97M-V, plus the named method's less ωB97M-V's on C3H18AlN3Si2, which is cut from each structure around the reacting atoms, with H on its 5 cut bonds. A gas is its own cluster. Those runs are our DFT code's, all-electron and scalar-relativistic, with the functionals in x2c-TZVPPall with added diffuse functions, and with no counterpoise correction. CCSD(T) is on restricted Hartree–Fock orbitals, with a frozen core and frozen natural orbitals, in x2c-TZVPPall, and MP2 adds the step to x2c-QZVPPall with diffuse functions, without extrapolating. Whatever the cluster leaves out, such as most of a molecule's binding by dispersion, stays the hybrid's. As a test of the cut, the change from r²SCAN+rVV10 to ωB97M-V in the barrier differs by 0.00 eV between cluster and slab, or 0% of that value.", "zero_point_terms": "They are harmonic, from the vibrations of 17 atoms at and around the reacting bonds, with all the others held. Each is for r²SCAN+rVV10's own states, and needn't suit a method whose value is between others.", "warnings": "The optimiser's points go through the program's interface for dynamics, which can warn of a trajectory's energy whenever the search jumps to an unrelated structure. A real change of electronic state at a given structure shows against its single point, and is then listed as a doubt."}, "known_errors": ["This sort of step missed our check against measurements. Against 4 measured apparent activation energies, of silanes with silica's OH and of water with Al–CH₃, with zero-point terms added, r²SCAN+rVV10 was off by 0.27 eV on average (31% of their mean size), and too low in 2. On the same structures the error was 0.26 eV (30%) in HSE06-D3(BJ), 0.28 eV (33%) in rev-vdW-DF2, 0.48 eV (56%) in RPBE. Of 5 differences over 0.3 eV between those cases, r²SCAN+rVV10 had the right sign in 3, and was off by 0.45 eV (55%) on average. One reference was measured in supercritical CO₂, and one is our slope through two measured rates. No barrier of a metal precursor, or on a nitride, was checked. As a rough test of energies, one molecule's ligand exchanges in r²SCAN+rVV10 released this share of a whole cycle's measured heat, which includes the film's condensation: 72% for Al₂O₃.", "In 97 random steps of this kind, searched with one potential, a second search with twice the tries found a path more than 0.1 eV lower, or one with no barrier, in 16, where barriers averaged 0.9 eV. Three slower ones hadn't ended, and neither search can find a mechanism that wasn't among its routes.", "On our structures, mostly of non-metals, VASP's single points repeated 133 of r²SCAN+rVV10's barriers to 0.008 eV on average (1% of their mean size), and 159 reaction energies to 0.012 eV (1%). A finer k-mesh moved such values by under 0.01 eV on average (under 1%), and by 0.17 eV at most.", "Energies are electronic ones, extrapolated to no smearing, with no zero-point, thermal or entropy terms and no spin–orbit coupling. They hold for this slab and coverage, and the slab's size wasn't varied for this case."], "reacting_bonds": {"site_and_mechanism": "at an NH₂ bonded to one Si, with that group's own hydrogen", "bonds_to_form": ["H137–C161", "Al160–N134"], "bonds_to_break": ["N134–H137", "Al160–C161"]}, "outcome": "One saddle was found on the path.", "values": [{"quantity": "barrier", "definition": "The energy of the saddle less that of the adsorbed complex. The path itself starts 0.04 eV above the latter, and no barrier between those two was calculated.", "eV": {"r²SCAN+rVV10": 1.16, "CCSD(T) on a cluster": 1.37, "HSE06-D3(BJ)": 1.22, "rev-vdW-DF2": 1.1, "RPBE": 1.13, "ωB97M-V": 1.35}, "agreement": "The slab's 4 methods with dispersion span 0.25 eV, or 22% of r²SCAN+rVV10's value.", "zero_point_term_to_add_eV": {"r²SCAN+rVV10": -0.09}}, {"quantity": "saddle's energy from the gas", "definition": "The energy of the saddle less that of the reactants apart. It's negative where the saddle lies below the gas's level.", "eV": {"r²SCAN+rVV10": -0.32, "CCSD(T) on a cluster": -0.13, "HSE06-D3(BJ)": -0.34, "rev-vdW-DF2": -0.2, "RPBE": 0.64, "ωB97M-V": -0.11}, "agreement": "The slab's 4 methods with dispersion agree on the sign, and span 0.23 eV, or 72% of r²SCAN+rVV10's value. RPBE, without dispersion, has the opposite sign to r²SCAN+rVV10.", "zero_point_term_to_add_eV": {"r²SCAN+rVV10": -0.02}}, {"quantity": "reverse barrier", "definition": "The energy of the saddle less that of the path's end.", "eV": {"r²SCAN+rVV10": 1.19, "CCSD(T) on a cluster": 1.42, "HSE06-D3(BJ)": 1.21, "rev-vdW-DF2": 1.2, "RPBE": 1.35, "ωB97M-V": 1.4}, "agreement": "The slab's 4 methods with dispersion span 0.21 eV, or 18% of r²SCAN+rVV10's value.", "zero_point_term_to_add_eV": {"r²SCAN+rVV10": -0.1}}, {"quantity": "adsorption energy", "definition": "The energy of the adsorbed complex less that of the reactants apart. It's negative where the gas binds, before it reacts. Only places near the reacting sites were searched.", "eV": {"r²SCAN+rVV10": -1.48, "CCSD(T) on a cluster": -1.5, "HSE06-D3(BJ)": -1.57, "rev-vdW-DF2": -1.3, "RPBE": -0.5, "ωB97M-V": -1.46}, "agreement": "The slab's 4 methods with dispersion agree on the sign, and span 0.27 eV, or 18% of r²SCAN+rVV10's value. RPBE, without dispersion, has the same sign as r²SCAN+rVV10.", "zero_point_term_to_add_eV": {"r²SCAN+rVV10": 0.07}}, {"quantity": "reaction energy", "definition": "The energy of the products apart less that of the reactants apart. It's negative where the step releases energy. The surface after was relaxed from this path's end, and may not be in its lowest form.", "eV": {"r²SCAN+rVV10": -1.34, "CCSD(T) on a cluster": -1.39, "HSE06-D3(BJ)": -1.4, "rev-vdW-DF2": -1.29, "RPBE": -0.87, "ωB97M-V": -1.33}, "agreement": "The slab's 4 methods with dispersion agree on the sign, and span 0.11 eV, or 8% of r²SCAN+rVV10's value. RPBE, without dispersion, has the same sign as r²SCAN+rVV10.", "zero_point_term_to_add_eV": {"r²SCAN+rVV10": 0.02}}, {"quantity": "reaction energy to the lowest product found", "definition": "The same equation's energy, to the lowest product of a separate search over sites and conformers, which a learned potential proposed and DFT relaxed. No path to that product was calculated. This case's series take this value. Its route or site, before it relaxed: at an NH bonded to two Si, with that group's own hydrogen, from a start that also touches an NH₂ bonded to one Si. In it N101 is bonded to Si65, Si89 and Al160; N153 is bonded to H156, H159, Si93 and Al160; Al160 is bonded to N101, C165, C169, N153 and N134. It's the lower of the two in r²SCAN+rVV10, but in RPBE the product of the plain reaction energy lies lower.", "eV": {"r²SCAN+rVV10": -1.78, "HSE06-D3(BJ)": -1.84, "rev-vdW-DF2": -1.57, "RPBE": -0.66, "ωB97M-V": -1.8}, "agreement": "The slab's 4 methods with dispersion agree on the sign, and span 0.27 eV, or 15% of r²SCAN+rVV10's value. RPBE, without dispersion, has the same sign as r²SCAN+rVV10."}, {"quantity": "reaction energy before anything leaves", "definition": "The energy of the path's end less that of the reactants apart.", "eV": {"r²SCAN+rVV10": -1.51, "CCSD(T) on a cluster": -1.55, "HSE06-D3(BJ)": -1.55, "rev-vdW-DF2": -1.4, "RPBE": -0.71, "ωB97M-V": -1.5}, "agreement": "The slab's 4 methods with dispersion agree on the sign, and span 0.15 eV, or 10% of r²SCAN+rVV10's value. RPBE, without dispersion, has the same sign as r²SCAN+rVV10.", "zero_point_term_to_add_eV": {"r²SCAN+rVV10": 0.07}}, {"quantity": "desorption energy of what leaves", "definition": "The energy of the products apart less that of the path's end. It includes the surface's relaxation afterwards, and no barrier to it was searched for.", "eV": {"r²SCAN+rVV10": 0.16, "CCSD(T) on a cluster": 0.16, "HSE06-D3(BJ)": 0.16, "rev-vdW-DF2": 0.11, "RPBE": -0.16, "ωB97M-V": 0.17}, "agreement": "The slab's 4 methods with dispersion agree on the sign, and span 0.06 eV, or 38% of r²SCAN+rVV10's value. RPBE, without dispersion, has the opposite sign to r²SCAN+rVV10.", "zero_point_term_to_add_eV": {"r²SCAN+rVV10": -0.05}}], "rate_constants": {"about": "log₁₀ of rates in s⁻¹ over one saddle at one site, by harmonic transition-state theory. Each takes its method's energies, and r²SCAN+rVV10's quantum vibrations of the atoms that the zero-point terms cover, with those under 50 cm⁻¹ raised to that. The spread is that of the methods with dispersion. It isn't the whole error, since tunnelling, other paths, anharmonic motion and the other atoms' entropy are left out. None is given where a barrier is too low for the theory, or from a molecule that the method binds by under 3kT. They haven't been checked against measurements, and aren't rates of growth or etching.", "tables": [{"of": "From the gas over the saddle. It's for a free site and an ideal gas at 1 Torr, and holds while adsorbed molecules mostly desorb again. None is given where they would mostly fill the site.", "rates": [{"celsius": 200, "log10_per_second": {"r²SCAN+rVV10": null, "CCSD(T) on a cluster": null, "HSE06-D3(BJ)": null, "rev-vdW-DF2": 1.3, "RPBE": -7.6, "ωB97M-V": null}}, {"celsius": 300, "log10_per_second": {"r²SCAN+rVV10": 2.0, "CCSD(T) on a cluster": 0.3, "HSE06-D3(BJ)": 2.2, "rev-vdW-DF2": 0.9, "RPBE": -6.4, "ωB97M-V": 0.1}, "spread_in_decades": 2.1}, {"celsius": 400, "log10_per_second": {"r²SCAN+rVV10": 1.6, "CCSD(T) on a cluster": 0.1, "HSE06-D3(BJ)": 1.7, "rev-vdW-DF2": 0.7, "RPBE": -5.6, "ωB97M-V": 0.0}, "spread_in_decades": 1.7}]}, {"of": "From the adsorbed complex over the saddle. The molecule can desorb instead, so this doesn't rank gases by how readily they react.", "rates": [{"celsius": 100, "log10_per_second": {"r²SCAN+rVV10": -1.7, "CCSD(T) on a cluster": -4.6, "HSE06-D3(BJ)": -2.6, "rev-vdW-DF2": -0.9, "RPBE": -1.4, "ωB97M-V": -4.4}, "spread_in_decades": 3.7}, {"celsius": 200, "log10_per_second": {"r²SCAN+rVV10": 1.3, "CCSD(T) on a cluster": -0.9, "HSE06-D3(BJ)": 0.6, "rev-vdW-DF2": 2.0, "RPBE": 1.6, "ωB97M-V": -0.8}, "spread_in_decades": 2.9}, {"celsius": 300, "log10_per_second": {"r²SCAN+rVV10": 3.3, "CCSD(T) on a cluster": 1.5, "HSE06-D3(BJ)": 2.7, "rev-vdW-DF2": 3.8, "RPBE": 3.5, "ωB97M-V": 1.6}, "spread_in_decades": 2.3}, {"celsius": 400, "log10_per_second": {"r²SCAN+rVV10": 4.7, "CCSD(T) on a cluster": 3.1, "HSE06-D3(BJ)": 4.2, "rev-vdW-DF2": 5.1, "RPBE": 4.9, "ωB97M-V": 3.2}, "spread_in_decades": 2.0}]}, {"of": "Backwards from the path's end over the saddle. The molecule can desorb instead, so this doesn't rank gases by how readily they react.", "rates": [{"celsius": 100, "log10_per_second": {"r²SCAN+rVV10": -3.5, "CCSD(T) on a cluster": -6.6, "HSE06-D3(BJ)": -3.8, "rev-vdW-DF2": null, "RPBE": null, "ωB97M-V": -6.4}}]}]}, "states": {"about": "All of these are r²SCAN+rVV10's, unless a key names another method. An atom's number is its place in the cell, and a bonded neighbour is any atom within about 1.3 times the sum of the covalent radii, which at a saddle can be a mere contact. Energies count from the surface before the step, with any arriving gas far away. An imaginary wavenumber is from DFT's curvature along a direction that the optimiser's model gave, so its size is a lower limit. Stiff vibrations are the harmonic ones above 1300 cm⁻¹, of the atoms around the reacting bonds alone. A slab's gap and edges are those of the whole thin slab at its k-points, surface states and underside included, so they aren't the material's own. Where a molecule has no bound empty level, its LUMO is a state of its box. The dipole is the whole cell's, and is positive where its positive end is on top.", "in_order": [{"state": "the surface before the step", "is": "a minimum", "lengths_Å": {"N134–H137": 1.01}, "stiff_vibrations_per_cm": [1536, 3525, 3624], "bonded_neighbours_Å": {"N134": "H140 1.01, H137 1.01, Si86 1.73", "H137": "N134 1.01"}, "bader_charges_e": {"N134": -1.57, "H137": 0.36}, "gap_eV": {"r²SCAN+rVV10": 3.73, "HSE06-D3(BJ)": 4.21}, "band_edges_from_the_vacuum_eV": {"r²SCAN+rVV10": {"highest_filled": -4.25, "lowest_empty": -0.52}, "HSE06-D3(BJ)": {"highest_filled": -4.84, "lowest_empty": -0.63}}, "dipole_e_Å": 0.76}, {"state": "the arriving gas", "is": "a molecule of AlC₃H₉", "lengths_Å": {"Al160–C161": 1.95}, "bonded_neighbours_Å": {"Al160": "C161 1.95, C165 1.95, C169 1.95", "C161": "H164 1.09, H163 1.09, H162 1.10, Al160 1.95"}, "bader_charges_e": {"Al160": 2.35, "C161": -0.75}, "homo_lumo_gap_eV": {"r²SCAN+rVV10": 5.74, "HSE06-D3(BJ)": 6.39}}, {"state": "the adsorbed complex", "is": "a minimum off the path, the lowest that was found with the gas whole, which may lie at another site", "energy_eV": -1.48, "lengths_Å": {"Al160–C161": 1.99, "Al160–N152": 2.03, "Al160–H158": 2.42}, "bonded_neighbours_Å": {"N152": "H158 1.02, H155 1.03, Si92 1.78, Al160 2.03", "H158": "N152 1.02", "Al160": "C165 1.98, C169 1.99, C161 1.99, N152 2.03", "C161": "H162 1.09, H164 1.10, H163 1.10, Al160 1.99"}, "bader_charges_e": {"N152": -1.67, "H158": 0.38, "Al160": 2.41, "C161": -0.68, "sum over the atoms from the gas": -0.02}, "gap_eV": {"r²SCAN+rVV10": 4.11, "HSE06-D3(BJ)": 4.7}, "dipole_e_Å": -0.08, "other_bonds_since_the_reactants": "N152–Al160 formed"}, {"state": "the path's start", "is": "a minimum", "energy_eV": -1.44, "lengths_Å": {"H137–C161": 2.66, "Al160–N134": 2.03, "N134–H137": 1.02, "Al160–C161": 1.99}}, {"state": "the saddle", "is": "a saddle", "energy_eV": -0.32, "lengths_Å": {"H137–C161": 1.44, "Al160–N134": 1.91, "N134–H137": 1.35, "Al160–C161": 2.18}, "angles_deg": {"N134–H137–C161": 159, "Al160–C161–H137": 54, "H137–N134–Al160": 63, "C161–Al160–N134": 84}, "imaginary_wavenumber_per_cm": 1374, "bonded_neighbours_Å": {"N134": "H140 1.03, H137 1.35, Si86 1.74, Al160 1.91", "H137": "N134 1.35, Al160 1.77", "Al160": "H137 1.77, N134 1.91, C169 1.96, C165 1.96, C161 2.18", "C161": "H163 1.09, H164 1.09, H162 1.10, Al160 2.18"}, "bader_charges_e": {"N134": -1.89, "H137": 0.34, "Al160": 2.42, "C161": -0.56}, "gap_eV": {"r²SCAN+rVV10": 3.89, "HSE06-D3(BJ)": 4.4}, "dipole_e_Å": 0.39}, {"state": "the path's end", "is": "a minimum", "energy_eV": -1.51, "lengths_Å": {"H137–C161": 1.09, "Al160–N134": 1.78, "N134–H137": 3.39, "Al160–C161": 3.22}, "bonded_neighbours_Å": {"N134": "H140 1.03, Si86 1.72, Al160 1.78", "H137": "C161 1.09", "Al160": "N134 1.78, C165 1.96, C169 1.96", "C161": "H162 1.09, H164 1.09, H163 1.09, H137 1.09"}, "bader_charges_e": {"N134": -2.05, "H137": 0.01, "Al160": 2.39, "C161": -0.02}, "gap_eV": {"r²SCAN+rVV10": 3.65, "HSE06-D3(BJ)": 4.14}, "dipole_e_Å": 0.63}, {"state": "the surface after the step", "is": "a minimum", "lengths_Å": {"Al160–N134": 1.78}, "bonded_neighbours_Å": {"N134": "H140 1.02, Si86 1.72, Al160 1.78", "Al160": "N134 1.78, C165 1.95, C169 1.96"}, "bader_charges_e": {"N134": -2.05, "Al160": 2.38}, "gap_eV": {"r²SCAN+rVV10": 3.64, "HSE06-D3(BJ)": 4.15}, "band_edges_from_the_vacuum_eV": {"r²SCAN+rVV10": {"highest_filled": -4.43, "lowest_empty": -0.79}, "HSE06-D3(BJ)": {"highest_filled": -5.02, "lowest_empty": -0.86}}, "dipole_e_Å": 0.61}, {"state": "the leaving gas", "is": "a molecule of CH₄", "lengths_Å": {"H137–C161": 1.09}, "bonded_neighbours_Å": {"H137": "C161 1.09", "C161": "H162 1.09, H164 1.09, H163 1.09, H137 1.09"}, "bader_charges_e": {"H137": -0.01, "C161": 0.02}, "homo_lumo_gap_eV": {"r²SCAN+rVV10": 9.74, "HSE06-D3(BJ)": 10.18}}]}, "structures": {"about": "Positions in Å of the reacting groups and the atoms that hold them, with the vacuum along +z. The slab is periodic in its plane, so two bonded atoms may be printed a cell apart. The minima and saddles are r²SCAN+rVV10's.", "the path's start": "Si86 1.54 9.84 12.99; N134 2.02 8.90 14.42; H137 3.02 8.73 14.31; H140 1.63 7.96 14.27; Al160 1.99 9.18 16.43; C161 3.96 9.19 16.76; H162 4.19 9.16 17.83; H163 4.45 10.08 16.36; H164 4.46 8.32 16.31; C165 1.05 7.52 17.00; H166 0.04 7.44 16.58; H167 0.94 7.47 18.09; H168 1.59 6.62 16.70; C169 1.10 10.85 17.01; H170 0.06 10.96 16.69; H171 1.07 10.83 18.11; H172 1.64 11.76 16.75", "the saddle": "Si86 1.52 9.81 13.04; N134 1.91 8.90 14.46; H137 3.03 8.93 15.20; H140 1.76 7.91 14.22; Al160 1.69 9.11 16.34; C161 3.86 8.98 16.37; H162 3.71 8.78 17.44; H163 4.40 9.93 16.31; H164 4.52 8.18 16.02; C165 0.95 7.49 17.15; H166 -0.09 7.32 16.84; H167 0.96 7.51 18.24; H168 1.51 6.60 16.84; C169 1.27 10.87 17.10; H170 0.22 11.15 16.96; H171 1.45 10.86 18.18; H172 1.89 11.68 16.69", "the path's end": "Si86 1.53 9.81 13.04; N134 1.96 8.92 14.44; H137 4.68 8.52 16.42; H140 1.87 7.92 14.21; Al160 1.85 9.14 16.21; C161 4.91 9.24 17.20; H162 4.20 9.16 18.03; H163 4.89 10.25 16.79; H164 5.91 9.03 17.58; C165 1.70 7.49 17.23; H166 0.68 7.08 17.17; H167 1.93 7.59 18.29; H168 2.36 6.72 16.82; C169 1.72 10.90 17.06; H170 0.67 11.18 17.17; H171 2.15 10.90 18.06; H172 2.20 11.70 16.49"}, "run_times": ["search for the step's paths with the learned potential PET-MAD and D3(BJ) (172 atoms): 5,653 s on 16 vCPUs (AMD EPYC).", "first guesses at the step's saddles with the learned potential PET-MAD and D3(BJ) (172 atoms): 859 s on 16 vCPUs (AMD EPYC).", "searches for saddles and their ends with a learned potential, and not DFT, 3 runs (172 atoms): 40 to 300 s each on one shared H100.", "turning groups about their bonds, with no energies: 3 s on 4 vCPUs (Intel Xeon).", "relaxations with a learned potential, and not DFT, 2 runs (167 to 172 atoms): 58 to 60 s each on one shared H100.", "checks of the proposed structures with the learned potential PET-MAD and D3(BJ), 2 runs (172 atoms): 54 to 325 s each on 8 vCPUs (AMD EPYC, Intel Xeon).", "r²SCAN+rVV10 relaxation in our DFT code, with the learned potential PET-MAD choosing the steps, 11 runs (159 to 172 atoms): 33 to 103 s each on 16 vCPUs (AMD EPYC).", "r²SCAN+rVV10 single point in our DFT code, with a search for lower electronic states, 14 runs (159 to 172 atoms): 46 to 93 s each on 16 vCPUs (AMD EPYC, Intel Xeon).", "r²SCAN+rVV10 relaxation of a molecule in our DFT code, with the learned potential PET-MAD choosing the steps, 3 runs (5 to 13 atoms): 20 to 30 s each on 8 vCPUs (AMD EPYC, Intel Xeon).", "r²SCAN+rVV10 single point of a molecule in our DFT code, with a search for lower electronic states, 3 runs (5 to 13 atoms): 23 to 33 s each on 8 vCPUs (AMD EPYC).", "r²SCAN+rVV10 search for saddles and their ends in our DFT code, with the learned potential PET-MAD choosing the steps (172 atoms): 859 s on 16 vCPUs (AMD EPYC).", "search for the lowest product with the learned potential PET-MAD and D3(BJ) (172 atoms): 858 s on 16 vCPUs (AMD EPYC).", "rev-vdW-DF2 single point in our DFT code, with a search for lower electronic states, 2 runs (159 to 167 atoms): 39 to 60 s each on 16 vCPUs (AMD EPYC, Intel Xeon).", "RPBE single point in our DFT code, with a search for lower electronic states, 2 runs (159 to 167 atoms): 32 to 37 s each on 16 vCPUs (AMD EPYC, Intel Xeon).", "HSE06-D3(BJ) single point in our DFT code, with a search for lower electronic states, 2 runs (159 to 167 atoms): 13 s each on one H200.", "ωB97M-V single point in our DFT code, with a search for lower electronic states, 2 runs (159 to 167 atoms): 23 to 31 s each on one H200.", "rev-vdW-DF2 single point of a molecule in our DFT code, with a search for lower electronic states, 2 runs (5 to 13 atoms): 16 to 18 s each on 8 vCPUs (AMD EPYC).", "RPBE single point of a molecule in our DFT code, with a search for lower electronic states, 2 runs (5 to 13 atoms): 9 s each on 8 vCPUs (AMD EPYC).", "HSE06-D3(BJ) single point of a molecule in our DFT code, with a search for lower electronic states, 2 runs (5 to 13 atoms): 17 to 20 s each on 8 vCPUs (AMD EPYC).", "ωB97M-V single point of a molecule in our DFT code, with a search for lower electronic states, 2 runs (5 to 13 atoms): 44 to 58 s each on 8 vCPUs (AMD EPYC).", "rev-vdW-DF2 single points on 4 structures in our DFT code, with a search for lower electronic states (172 atoms): 214 s on 16 vCPUs (AMD EPYC).", "RPBE single points on 4 structures in our DFT code, with a search for lower electronic states (172 atoms): 120 s on 16 vCPUs (AMD EPYC).", "HSE06-D3(BJ) single points on 4 structures in our DFT code, with a search for lower electronic states (172 atoms): 64 s on one H200.", "ωB97M-V single points on 4 structures in our DFT code, with a search for lower electronic states (172 atoms): 90 s on one H200.", "r²SCAN+rVV10 force constants by finite differences in our DFT code, 5 runs (159 to 172 atoms): 188 to 1,811 s each on 16 vCPUs (AMD EPYC, Intel Xeon).", "r²SCAN+rVV10 force constants by finite differences in our DFT code, 2 runs (5 to 13 atoms): 63 to 259 s each on 8 vCPUs (AMD EPYC).", "single points of a molecule or a capped cluster in HSE06-D3(BJ), ωB97M-V, r²SCAN+rVV10, in a triple-zeta basis, in our DFT code, 7 runs (5 to 27 atoms): 5 to 28 s each on 8 vCPUs (AMD EPYC, Intel Xeon).", "CCSD(T) of a molecule or a capped cluster in a triple-zeta basis, with MP2 in a quadruple-zeta one, in our DFT code, 3 runs (5 to 14 atoms): 7 to 105 s each on 8 vCPUs (AMD EPYC).", "CCSD(T) of a molecule or a capped cluster in a triple-zeta basis, with MP2 in a quadruple-zeta one, in our DFT code, 4 runs (22 to 27 atoms): 122 to 325 s each on 16 vCPUs (AMD EPYC, Intel Xeon)."]}